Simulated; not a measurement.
{"formula": "SrY2RhO6", "space_group": "P2_1/c", "property": "relaxed structure and formation energy", "method": {"name": "r²SCAN", "program": "dft", "known_error": "On oxides and halides in our tests, it missed measured formation enthalpies by 0.07 eV per atom and volumes by 1% on average. Its competing phases and elements may have used one too. Put on one zero, their energies agreed within 0.13 meV per atom in nine of ten, but about one magnetic run in fifty ended in another state."}, "notes": ["The hull is built from a list of measured and predicted phases of these elements, in the same method. Most of those were relaxed by a learned potential and then loosely by DFT, which in a few left the potential's cell as it was.", "In our tests the cohesive energies of 22 transition metals missed by 0.4 eV per atom on average, and a compound carries its elements' errors in proportion.", "A label such as O1 counts that element's sites, in the structure's order.", "The formation energy is relative to fcc Sr (ferromagnetic in r²SCAN, unlike the real metal; the moments lower that metal by about 8 meV per Sr atom), hcp Y (ferromagnetic in r²SCAN, unlike the real metal; the moments lower that metal by about 40 meV per Y atom), fcc Rh and O₂ molecules.", "Our list of phases has no other structure of this formula, so none was compared.", "Its gap is called direct or indirect in the zone of the magnetic cell, which is twice as large as the crystal's primitive cell and folds its bands.", "The calculation leaves out spin–orbit coupling, which is strong on Rh, and can change or remove the moments, and with them the order and any gap.", "r²SCAN can choose the wrong magnetic order, or give one to a crystal that really has none."], "caution": "Some of these results are doubtful; see the notes after them.", "values": {"formation_energy_eV_per_atom": -2.726, "energy_above_hull_meV_per_atom": 139, "cohesive_energy_eV_per_atom": 5.98, "band_gap_eV": 0.37, "gap_is_direct": false, "least_direct_gap_eV": 0.38, "density_g_per_cm3": 5.65, "volume_Å3_per_atom": 13.64, "magnetic_order": "antiferromagnetic", "kind_of_order_is_decided_in_this_method": true, "net_moment_μB_per_formula_unit": 0.0, "dimensions_of_bonding": 3, "is_polar": false, "nearest_neighbours_Å": {"Rh–O": 1.95, "Y–O": 2.23, "Sr–O": 2.32}, "neighbours": {"Y": "6 O at 2.23 to 2.43 Å [1 more O at 3.27 Å]", "Sr": "6 O (2 at 2.32, 2 at 2.54 and 2 at 2.62 Å) [2 more O at 3.48 Å]", "Rh": "6 O (2 at 1.95, 2 at 2.04 and 2 at 2.07 Å) [RhO₆ octahedron, angles 86 to 94°]", "O1": "1 Rh at 1.95 Å, 2 Y at 2.23 and 2.39 Å and 1 Sr at 2.32 Å", "O2": "1 Rh at 2.04 Å, 2 Y at 2.28 and 2.43 Å and 1 Sr at 2.54 Å", "O3": "1 Rh at 2.07 Å, 2 Y at 2.23 and 2.25 Å and 1 Sr at 2.62 Å"}, "shortest_distances_of_other_pairs_Å": {"Y–Rh": 3.28, "Y–Sr": 3.32, "Y–Y": 3.69}, "lowest_mixture_of_other_formulas": [{"formula": "Y2O3", "space_group": "Ia-3", "share_of_atoms": 0.375, "formation_energy_eV_per_atom": -3.871, "structure_is_from": "the Materials Project"}, {"formula": "Sr2RhO4", "space_group": "I4_1/acd", "share_of_atoms": 0.35, "formation_energy_eV_per_atom": -2.217, "structure_is_from": "the Materials Project"}, {"formula": "Y2Rh2O7", "space_group": "Fd-3m", "share_of_atoms": 0.275, "formation_energy_eV_per_atom": -2.32, "structure_is_by_analogy": true}], "energy_above_that_mixture_meV_per_atom": 139}, "structure": {"cell": {"a": 5.482, "b": 5.976, "c": 9.948, "beta": 123.19}, "sites": [["Y", "4e", 0.2126, 0.0372, 0.7198], ["Sr", "2a", 0, 0, 0], ["Rh", "2d", 0.5, 0, 0.5], ["O", "4e", 0.1644, 0.1539, 0.4762], ["O", "4e", 0.2247, 0.7378, 0.3828], ["O", "4e", 0.4273, 0.124, 0.2866]], "relaxed_in": "r²SCAN", "before_relaxation": {"source": "a guess, made by putting other elements into a known structure and scaling its cell", "space_group": "P2_1/c", "cell": {"a": 5.773, "b": 5.81, "c": 10.005, "beta": 125.23}, "sites": [["Y", "4e", 0.239, 0.0391, 0.75], ["Sr", "2a", 0, 0, 0], ["Rh", "2d", 0.5, 0, 0.5], ["O", "4e", 0.164, 0.203, 0.459], ["O", "4e", 0.24, 0.7154, 0.455], ["O", "4e", 0.3277, 0.0175, 0.249]]}}, "notes_on_the_results": {"notes": ["DFT reaches this structure both by itself and after a learned potential has taken the relaxation's first steps. No distortion of lower symmetry was looked for, except any that an order of spins or orbitals brings, so the crystal may be unstable against one.", "The crystal's relaxation moved far from the starting structure.", "Through its 6 O, Y shares a face with 1 Sr, edges with 1 Y and 2 Rh, and corners with 4 Y (Y–O–Y 117 to 135°), 3 Sr and 2 Rh. Through its 6 O, Sr shares faces with 2 Y, and corners with 6 Y and 6 Rh. Through its 6 O, Rh shares edges with 4 Y, and corners with 4 Y and 6 Sr.", "Without a U, the gap in r²SCAN of a compound with moments on an open d shell can be several times too narrow."]}, "run_times": {"relaxation_and_ground_state": ["The learned potential PET-MAD, first guess at the structure, which DFT may not use (20 atoms): 15 s on 4 vCPUs (AMD EPYC).", "r²SCAN single point, 4 runs (20 atoms): from 17 s (54 k-points, light settings) to 40 s (36 k-points, spin-polarised) on 4 vCPUs (AMD EPYC), summing to 2.1 min.", "r²SCAN single point, 14 runs (spin-polarised): from 10 s (20 atoms, 72 k-points, light settings) to 39 s (40 atoms, 36 k-points, light settings) on 16 vCPUs (AMD EPYC), summing to 5.2 min.", "r²SCAN relaxation, 2 runs (20 atoms, spin-polarised): 41 s (140 k-points, 6 steps) and 43 s (36 k-points, 12 steps) on 16 vCPUs (AMD EPYC).", "r²SCAN single point with band energies, 2 runs (40 atoms, 80 k-points, spin-polarised): 56 s (bands at 11 k-points) and 87 s (bands at 95 k-points) on 16 vCPUs (AMD EPYC).", "Together these used 2.5 vCPU-hours."]}}